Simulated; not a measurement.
{"formula": "LiLa4NiO8", "space_group": "Cmmm", "property": "altermagnetism and spin splitting", "method": {"name": "r²SCAN+U (U = 2.4 eV on Ni)", "program": "dft", "known_error": "Its classing of a given order agreed with a second analysis for all 137 antiferromagnets in our tests, so it is as sure as the calculated order and structure."}, "notes": ["These values belong to the calculated collinear order, which may well not be the real one, and another order would have others.", "The remaining notes are on the crystal's structure and ground state.", "In our tests on oxides, the gap in r²SCAN with a U missed measured ones by 0.5 eV on average, and was about as often too wide as too narrow.", "r²SCAN+U can choose the wrong magnetic order, or give one to a crystal that really has none."], "structure": {"cell": {"a": 5.312, "b": 12.866, "c": 5.315}, "sites": [["Li", "2a", 0, 0, 0], ["La", "4i", 0, 0.3628, 0], ["La", "4j", 0, 0.1364, 0.5], ["Ni", "2c", 0.5, 0, 0.5], ["O", "4i", 0, 0.1799, 0], ["O", "4j", 0, 0.3244, 0.5], ["O", "8o", 0.2543, 0, 0.2565]], "relaxed_in": "r²SCAN+U (U = 2.4 eV on Ni)", "starting_structure": "a calculated one from the Materials Project"}, "values": {"is_altermagnet": false, "largest_spin_moment_within_a_sphere_μB": 0.89}, "ground_state": {"method": "r²SCAN+U", "program": "dft", "energy_above_hull_meV_per_atom": 0, "magnetic_order": "antiferromagnetic"}, "notes_on_the_results": {"notes": ["In the calculated order, spins are opposed in all of the Ni–Ni pairs at 5.31 Å and in half at 6.96 Å. The real crystal's pattern can be another.", "It isn't an altermagnet, since a translation takes one spin's atoms to the other's, which makes the two spins' bands the same at every k-point. None of the orders that were searched is one."]}}